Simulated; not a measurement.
{"material": "amorphous SiO₂/largely crystalline HfO₂ with an oxide layer of 75% Ac and 25% Sr", "family": "dipole layers between amorphous silica and largely crystalline hafnia", "design": {"dopant": "Ac", "codopant": "Sr", "share": 25}, "added_cations_1e14_per_cm2": {"Ac": 5.44, "Sr": 1.81}, "method": "Learned potentials made this structure. NEP89 quenched the two films, and PET-MAD relaxed them, and then, with every mass set to 25 u, melted the middle of the stack at 5000 K, held it at 3200 K for 4.5 ps, cooled it to 1400 K in 9 ps and then to 100 K, and relaxed it. r²SCAN at 500 eV (PAW, Γ point, dipole correction) then relaxed it for up to 12 steps, towards 0.12 eV/Å. Atoms tagged 0 stayed where the potentials put them, and those tagged 2 moved as one body. The undoped stacks' and crystalline oxides' values were calculated beforehand in the DFT code, with the same PAW files. A threshold shift is the vacuum step of a blank, which is the same stack with a layer of HfO₂, less this stack's.", "check_against_measurements": "This method missed its check: for six elements, differences between mean shifts were 0.32 V off, where 0.25 was allowed and predicting no change gives 0.44. That supports a large change's direction, and not its size. The other quantities are unchecked. No measured shift was compared for Ac. Measured with Sr alone, in other stacks: the most negative of five caps of unknown dose (Kirsch et al., Applied Physics Letters, 2008), whose shifts were 0.25 to 0.6 V in size (Sivasubramani et al., VLSI Symposium 2007).", "limits": "There is no silicon channel, gate metal or fixed charge, and the layer was put at the interface by hand. The potentials have no explicit long-range electrostatics. PET-MAD's energies favour large dipoles more than r²SCAN's do, so it probably exaggerates differences between layers. The slab's free faces can set its gap. The melt's height is fixed by an assumed volume for each oxide, which the added thickness mostly repeats.", "note": "This is one small glass. Its step scatters from glass to glass by 0.6 to 1.2 V, depending on the layer, so only the mean of many is a prediction. A state's shares are as the DFT code divides it among the atoms, and another division would give other shares.", "zero_of_the_shifts": "The blank only adds HfO₂ to HfO₂, which should shift nothing, yet its vacuum step lies 0.26 ± 0.05 V from that of the stack with no layer, for an unknown cause. So the zero of these shifts is unsure by about that much, and those from the blank were mostly more negative than the measured ones.", "threshold_shift_of_all_cells_V": {"mean": -0.721, "standard_error": 0.079, "cells": 128, "mean_from_the_stack_with_no_layer": -0.456}, "r2SCAN": {"vacuum_step_hafnia_less_silica_eV": -0.167, "slab_gap_eV": 4.215, "highest_filled_state_shares": {"Si": 0.01, "O": 0.92, "Hf": 0.01, "Ac": 0.06, "Sr": 0.0}, "lowest_empty_state_shares": {"Si": 0.01, "O": 0.55, "Hf": 0.38, "Ac": 0.04, "Sr": 0.02}, "threshold_shift_V": -0.23, "largest_force_left_eV_per_angstrom": 0.089, "dopants": {"Ac": {"effective_coordination_number": 5.99, "oxygen_bond_angstrom": 2.556, "share_of_its_oxygens_on_Si": 0.48, "share_of_its_oxygens_on_Hf": 0.59}, "Sr": {"effective_coordination_number": 6.32, "oxygen_bond_angstrom": 2.648, "share_of_its_oxygens_on_Si": 0.27, "share_of_its_oxygens_on_Hf": 0.67}}, "Si_O_Si_bridges": 44, "oxygens_on_one_Si": 9, "O_O_bonds": 0}, "structure_from_the_learned_potentials": {"cell_angstrom": [10.5, 10.5, 31.0], "elements": "Si O O Si Si Si Si O O Si Si O Si O O O O O O Si O O Si O O O O Si O Si O Si O O O O O O Si O O O Si O Si O Si Si O Si O Si Si O O Si O O O O O O O Si O Si O O O O O O O O O O Hf O O O O O O Hf Hf O Hf Hf Hf Hf O Hf O O Hf Hf Hf O O O O O O Hf Hf O O O O O O O Hf O O Hf O O O O O Hf O Hf O O O O O O O Hf O Hf O Hf Hf O O O Hf O Hf Hf O O O Ac O O O Ac Ac O O O Ac O Sr Ac Sr Ac O", "tags": "1110011111001010100011011001101010001010101110000111001010011011011101011112112112111111121112112111212211211121221112212111221212211211211122111111111111111111111", "positions_angstrom": [[0.514, 1.112, 13.528], [4.266, 4.699, 10.773], [2.439, 7.837, 13.897], [3.596, 3.694, 6.778], [5.059, 10.08, 8.598], [7.813, 5.888, 13.301], [3.261, 6.507, 14.399], [0.629, 8.631, 11.959], [0.567, 1.563, 15.173], [1.014, 8.586, 13.569], [6.963, 6.134, 8.365], [6.933, 4.547, 8.656], [9.969, 9.65, 11.354], [4.485, 0.013, 5.388], [5.002, 4.057, 15.988], [4.47, 0.942, 7.902], [1.925, 1.624, 12.726], [0.477, 1.61, 8.045], [4.698, 9.013, 7.45], [1.615, 8.083, 7.237], [3.938, 7.44, 11.452], [10.232, 5.84, 9.509], [4.222, 6.594, 6.731], [0.359, 4.304, 11.616], [7.943, 3.392, 11.069], [10.227, 4.294, 7.387], [6.672, 10.283, 8.764], [4.489, 8.94, 11.27], [4.507, 2.014, 13.037], [5.058, 1.201, 6.385], [3.28, 5.486, 13.068], [3.952, 9.093, 5.986], [10.212, 10.43, 9.955], [4.401, 7.62, 5.45], [2.312, 8.982, 6.028], [0.42, 6.954, 7.164], [10.403, 7.986, 14.556], [8.428, 6.353, 7.663], [4.297, 3.314, 9.865], [5.656, 6.439, 7.473], [7.611, 6.525, 11.853], [4.059, 3.789, 8.326], [3.421, 1.352, 12.043], [3.393, 2.117, 10.599], [7.255, 3.256, 9.648], [4.502, 2.638, 5.934], [7.608, 0.792, 7.866], [0.862, 3.185, 7.862], [8.03, 2.126, 8.737], [7.312, 7.86, 11.009], [1.327, 10.112, 14.055], [0.858, 4.965, 10.268], [9.959, 5.845, 7.904], [2.048, 3.235, 6.762], [8.59, 8.831, 11.163], [10.395, 0.1, 8.299], [6.905, 7.263, 9.565], [1.39, 3.783, 9.289], [3.802, 5.15, 6.13], [4.228, 9.578, 9.841], [3.786, 10.172, 12.158], [8.996, 0.065, 7.436], [0.987, 4.315, 14.261], [3.418, 5.889, 11.475], [0.916, 9.347, 8.038], [10.419, 4.054, 13.124], [5.761, 2.643, 9.979], [6.071, 8.787, 11.596], [6.688, 1.162, 6.55], [2.027, 5.987, 10.691], [2.917, 7.122, 7.646], [6.704, 4.734, 13.668], [0.076, 5.559, 20.756], [1.005, 0.624, 21.107], [8.902, 10.149, 20.744], [6.765, 0.312, 25.612], [6.138, 5.619, 15.475], [8.032, 2.003, 15.474], [8.695, 6.088, 23.972], [7.845, 5.325, 16.491], [9.9, 0.141, 17.24], [9.959, 4.048, 23.231], [0.945, 1.946, 18.723], [5.304, 8.557, 18.0], [7.467, 5.938, 18.334], [0.767, 9.209, 19.005], [0.001, 7.259, 19.619], [5.093, 7.068, 21.101], [0.232, 2.417, 22.312], [5.293, 5.888, 24.482], [3.801, 7.891, 19.445], [5.571, 2.369, 22.701], [3.548, 0.171, 21.434], [3.606, 9.48, 24.44], [2.593, 9.186, 20.4], [10.35, 6.012, 22.687], [7.632, 7.666, 23.266], [3.556, 8.008, 22.054], [6.342, 4.162, 18.824], [5.952, 10.108, 19.164], [6.678, 4.89, 25.456], [9.963, 2.491, 13.182], [0.398, 7.589, 23.736], [5.525, 9.931, 24.422], [0.277, 4.056, 19.251], [6.431, 8.578, 21.786], [7.439, 2.755, 23.522], [6.135, 6.198, 22.651], [6.647, 1.901, 20.909], [9.132, 7.57, 21.776], [2.017, 2.552, 23.357], [6.31, 7.185, 19.501], [2.77, 0.623, 23.185], [6.091, 7.959, 24.592], [2.7, 5.76, 15.703], [6.903, 10.285, 20.861], [3.034, 0.099, 18.925], [6.411, 0.344, 22.805], [4.651, 4.175, 23.459], [3.8, 1.061, 15.806], [3.539, 6.62, 24.984], [3.039, 4.28, 22.202], [8.82, 4.706, 19.269], [7.746, 3.044, 19.71], [8.574, 9.346, 23.883], [9.918, 0.88, 23.327], [6.407, 9.347, 16.497], [8.93, 2.476, 25.562], [3.775, 8.774, 16.747], [1.866, 5.714, 22.95], [4.486, 1.366, 24.008], [9.597, 2.068, 16.581], [9.004, 7.302, 18.331], [8.208, 1.004, 24.443], [8.36, 1.761, 18.383], [10.236, 9.314, 22.568], [8.332, 4.131, 24.657], [9.619, 2.594, 20.578], [4.09, 2.657, 21.36], [5.647, 6.6, 17.228], [2.489, 7.747, 23.74], [1.484, 9.678, 23.488], [2.817, 1.831, 19.91], [10.16, 0.496, 19.358], [9.845, 0.199, 12.64], [1.012, 8.197, 21.228], [6.893, 10.448, 13.882], [1.938, 10.268, 16.791], [9.228, 5.113, 13.5], [7.588, 7.039, 14.432], [1.139, 5.899, 18.533], [3.713, 5.299, 18.212], [7.278, 2.218, 13.096], [3.58, 2.927, 18.473], [3.962, 5.398, 20.787], [4.793, 6.99, 14.577], [4.81, 9.635, 14.617], [10.389, 3.782, 17.237], [10.426, 5.838, 15.944], [8.396, 9.352, 15.268], [5.629, 1.928, 17.3], [3.055, 3.171, 14.792], [1.639, 3.423, 20.806]]}, "structure_after_r2SCAN": {"cell_angstrom": [10.5, 10.5, 31.0], "elements": "Si O O Si Si Si Si O O Si Si O Si O O O O O O Si O O Si O O O O Si O Si O Si O O O O O O Si O O O Si O Si O Si Si O Si O Si Si O O Si O O O O O O O Si O Si O O O O O O O O O O Hf O O O O O O Hf Hf O Hf Hf Hf Hf O Hf O O Hf Hf Hf O O O O O O Hf Hf O O O O O O O Hf O O Hf O O O O O Hf O Hf O O O O O O O Hf O Hf O Hf Hf O O O Hf O Hf Hf O O O Ac O O O Ac Ac O O O Ac O Sr Ac Sr Ac O", "tags": "1110011111001010100011011001101010001010101110000111001010011011011101011112112112111111121112112111212211211121221112212111221212211211211122111111111111111111111", "positions_angstrom": [[0.42, 1.158, 13.495], [4.254, 4.683, 10.787], [2.374, 7.905, 13.812], [3.596, 3.694, 6.778], [5.059, 10.08, 8.598], [7.726, 5.929, 13.254], [3.183, 6.589, 14.354], [0.542, 8.655, 11.951], [0.442, 1.628, 15.138], [0.936, 8.642, 13.558], [6.963, 6.134, 8.365], [6.933, 4.547, 8.656], [9.904, 9.681, 11.338], [4.485, 0.013, 5.388], [4.917, 4.173, 15.969], [4.47, 0.942, 7.902], [1.826, 1.65, 12.658], [0.477, 1.61, 8.045], [4.698, 9.013, 7.45], [1.615, 8.083, 7.237], [3.927, 7.439, 11.405], [10.224, 5.841, 9.501], [4.222, 6.594, 6.731], [0.366, 4.341, 11.616], [7.979, 3.473, 11.029], [10.227, 4.294, 7.387], [6.672, 10.283, 8.764], [4.429, 8.955, 11.244], [4.41, 2.005, 13.031], [5.058, 1.201, 6.385], [3.215, 5.529, 13.047], [3.952, 9.093, 5.986], [10.203, 10.452, 9.942], [4.401, 7.62, 5.45], [2.312, 8.982, 6.028], [0.42, 6.954, 7.164], [10.347, 8.045, 14.567], [8.428, 6.353, 7.663], [4.295, 3.307, 9.871], [5.656, 6.439, 7.473], [7.552, 6.569, 11.803], [4.059, 3.789, 8.326], [3.332, 1.36, 12.023], [3.377, 2.106, 10.566], [7.262, 3.268, 9.642], [4.502, 2.638, 5.934], [7.608, 0.792, 7.866], [0.862, 3.185, 7.862], [8.03, 2.126, 8.737], [7.255, 7.902, 10.969], [1.243, 10.177, 14.021], [0.855, 4.973, 10.259], [9.959, 5.845, 7.904], [2.048, 3.235, 6.762], [8.532, 8.875, 11.074], [10.395, 0.1, 8.299], [6.872, 7.291, 9.523], [1.39, 3.783, 9.289], [3.802, 5.15, 6.13], [4.188, 9.584, 9.808], [3.681, 10.176, 12.106], [8.996, 0.065, 7.436], [0.868, 4.358, 14.253], [3.4, 5.898, 11.455], [0.916, 9.347, 8.038], [10.328, 4.081, 13.092], [5.769, 2.651, 9.998], [6.016, 8.827, 11.542], [6.688, 1.162, 6.55], [2.035, 5.999, 10.626], [2.917, 7.122, 7.646], [6.593, 4.802, 13.608], [-0.098, 5.718, 20.709], [0.866, 0.771, 21.09], [8.749, 10.282, 20.722], [6.591, 0.442, 25.58], [6.062, 5.709, 15.428], [7.895, 2.103, 15.468], [8.52, 6.218, 23.94], [7.757, 5.397, 16.46], [9.757, 0.241, 17.216], [9.785, 4.178, 23.199], [0.792, 2.051, 18.704], [5.187, 8.661, 17.958], [7.341, 6.028, 18.289], [0.644, 9.341, 18.972], [-0.108, 7.39, 19.541], [4.928, 7.18, 21.067], [0.065, 2.542, 22.28], [5.118, 6.018, 24.45], [3.674, 8.028, 19.436], [5.385, 2.501, 22.668], [3.409, 0.241, 21.446], [3.431, 9.61, 24.408], [2.448, 9.309, 20.378], [10.175, 6.146, 22.652], [7.457, 7.796, 23.234], [3.39, 8.104, 22.04], [6.205, 4.254, 18.755], [5.826, 10.214, 19.146], [6.503, 5.02, 25.424], [9.876, 2.519, 13.126], [0.223, 7.719, 23.704], [5.351, 10.061, 24.39], [0.114, 4.192, 19.224], [6.263, 8.703, 21.735], [7.264, 2.885, 23.49], [5.966, 6.316, 22.624], [6.469, 2.03, 20.879], [8.949, 7.709, 21.776], [1.842, 2.681, 23.325], [6.134, 7.213, 19.473], [2.595, 0.753, 23.152], [5.916, 8.089, 24.56], [2.594, 5.856, 15.652], [6.753, 10.418, 20.838], [2.908, 0.219, 18.923], [6.236, 0.474, 22.772], [4.476, 4.305, 23.426], [3.683, 1.162, 15.826], [3.364, 6.75, 24.952], [2.858, 4.409, 22.167], [8.664, 4.813, 19.254], [7.593, 3.155, 19.683], [8.399, 9.476, 23.851], [9.743, 1.01, 23.295], [6.284, 9.496, 16.498], [8.755, 2.605, 25.529], [3.641, 8.833, 16.744], [1.691, 5.844, 22.917], [4.311, 1.496, 23.976], [9.464, 2.166, 16.548], [8.848, 7.426, 18.32], [8.033, 1.134, 24.41], [8.241, 1.879, 18.368], [10.064, 9.444, 22.541], [8.157, 4.261, 24.625], [9.462, 2.727, 20.552], [3.888, 2.742, 21.358], [5.588, 6.738, 17.149], [2.314, 7.877, 23.708], [1.309, 9.808, 23.456], [2.651, 1.963, 19.854], [10.003, 0.616, 19.318], [9.753, 0.229, 12.608], [0.839, 8.327, 21.192], [6.805, 10.516, 13.84], [1.804, 10.362, 16.768], [9.126, 5.129, 13.426], [7.53, 7.076, 14.385], [0.996, 6.016, 18.475], [3.637, 5.419, 18.148], [7.184, 2.293, 13.045], [3.416, 3.048, 18.432], [3.81, 5.504, 20.771], [4.711, 7.076, 14.524], [4.692, 9.753, 14.595], [10.228, 3.88, 17.231], [10.326, 5.901, 15.89], [8.304, 9.45, 15.262], [5.526, 2.007, 17.257], [2.973, 3.249, 14.765], [1.468, 3.562, 20.783]]}, "run_times": ["melt and quench of 2 cells with the learned potential PET-MAD, 64 runs (163 atoms): 2,123 to 6,211 s each on 4 vCPUs (AMD EPYC, Intel Xeon).", "r²SCAN relaxation, 128 runs (163 atoms): 343 to 2,501 s each on 16 vCPUs (AMD EPYC, Intel Xeon).", "HSE06 single point, 4 runs (163 atoms): 776 to 2,224 s each on 16 vCPUs (AMD EPYC, Intel Xeon)."]}